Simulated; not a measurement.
{"subject": "Diffusion of one Re adatom on bare α-quartz SiO₂(0001), closed by siloxane bridges", "series": ["Adatoms on bare α-quartz SiO₂(0001), closed by siloxane bridges, in which the adatom changes", "Re adatoms on bare faces of compounds and semiconductors, in which the substrate changes"], "substrate": "The cell has H₁₄O₇₇Si₃₅ and one adatom, in 12.88 × 12.88 Å at 120°, and is 23.4 Å high. The slab was cut from the bulk crystal, with five planes of Si. Its lowest layers are held at the bulk's places, and their cut bonds are capped with OH. Its top was annealed with the learned potential PET-MAD-S 1.6, and r²SCAN+rVV10 then chose among several forms. Its lattice constants are r²SCAN+rVV10's. Its highest filled level lies at its back. The clean slab was relaxed in each semilocal method, also from one random shake, which found nothing lower by over 0.02 eV.", "method": {"r²SCAN+rVV10": "Plane-wave PAW in the DFT code, with a cutoff of 570 eV (the middle of a smooth one), 2 × 2 k-points centred on Γ, Gaussian smearing of 0.01 eV extrapolated to zero, and a dipole correction. Spin is collinear, with a free moment. Each site and saddle is converged to 0.03 eV/Å on DFT's own forces, and each saddle's DFT curvature along its path is negative or nearly zero, unless a doubt says otherwise. Forces had an SCF tolerance of 1e-6 eV an atom, which is looser than the default. Each energy had the default, and the program's search for lower electronic states.", "rev-vdW-DF2": "Converged in the same way in the same cell, with a cutoff of 510 eV. Its points began at r²SCAN+rVV10's, and it had no search of its own for other sites or paths.", "PBEsol": "Converged in the same way in the same cell, with a cutoff of 510 eV. Its points began at r²SCAN+rVV10's, and it had no search of its own for other sites or paths.", "HSE06+D3(BJ)": "Single points on r²SCAN+rVV10's structures, at 510 eV, with the search for lower electronic states. D3 has its published weights, under which its coefficients can jump along a path, so the barriers are HSE06's without it. Only each route's highest saddle was repeated.", "search": "The learned potential PET-MAD-S v1.6.0 and then PET-OMat-S v1.0.0, corrected to this case's 443 r²SCAN+rVV10 points, proposed the structures. From 18 unlike places it found 17 sites and traced 13 paths between sites. Exchange with the surface's atoms isn't covered. Every energy here is DFT's, but which sites a saddle joins, and the stability of each point in other directions, rest on that corrected potential. Routes that stop at a minimum beneath the surface weren't sought.", "left_out": "The energies have no zero-point or thermal part, and no spin–orbit coupling. The cell is neutral, and the surface has no defects but those named."}, "known_errors": ["Against 87 measured barriers on flat faces, mostly of metals, r²SCAN+rVV10's median error is 26% (0.08 eV), more often too high than too low, which misses our mark of 20%. Between cases that share an adatom or a substrate and differ by over 0.1 eV, it has the right order in 169 of 186 pairs, with a mean error of 47% of the mean difference. The measurements have errors too, and those of different laboratories sometimes differ severalfold. Only 9 of them aren't on metals (Ge(001), Si(001), TiO2(110), graphene), and there the median error is 31% (0.09 eV), or 26% in PBEsol.", "Against 26 measured adsorption energies of metal atoms, nearly all on metals, r²SCAN+rVV10's median error is 26% (0.53 eV; always guessing the measured median gives 15%), and it binds too strongly in 21. That misses our mark of 10%.", "A harder search from other starts, begun on another potential, was made for 19 random cases of this sort (4 slower ones, on the less symmetric faces above all, had not ended, and may do worse). It changed 1 of 18 barriers by over 0.03 eV (+0.12 eV), and 3 more had a value in only one of the searches. Rearranged structures are only met by chance, and it met one over 0.1 eV below the usual search's lowest in 4 of those cases. In one its lowest site was 0.1 eV (3%) lower.", "Thicker or wider slabs of this sort weren't tried with an adatom."], "meanings": "An adsorption energy is from the clean slab and the free atom, and is negative where the atom binds. A barrier for hopping is the highest saddle on the lowest route that was found from the adatom's lowest site to a copy of it, less that site's energy. A structure counts as rearranged, and not as a site, if an atom of the slab has left its place, or if the adatom lies over 2 Å below where it would touch the slab from above (by covalent radii).", "doubts": ["Some of these results are doubtful; see the notes after them."], "energies_eV": {"barrier for hopping, in the easiest direction": {"r²SCAN+rVV10": 0.032, "rev-vdW-DF2": 0.019, "PBEsol": 0.005}, "barrier for hopping, in any other direction": {"r²SCAN+rVV10": 0.037, "rev-vdW-DF2": 0.024, "PBEsol": 0.009}, "adsorption energy": {"r²SCAN+rVV10": -0.162, "rev-vdW-DF2": -0.142, "PBEsol": -0.032, "HSE06+D3(BJ)": -0.35}}, "not_found": ["HSE06 has no barrier for hopping in the easiest direction, as it puts the saddle's structure 0.032 eV below the site's.", "HSE06 has no barrier for hopping in any other direction, as it puts the saddle's structure 0.022 eV below the site's."], "agreement_between_methods": ["The barrier for hopping spans 0.027 eV among these 3 methods, or 145% of their mean size.", "The adsorption energy spans 0.318 eV among these 4 methods, or 185% of their mean size.", "They agree on the sign of each energy that more than one of them gives."], "rates_per_second": {"about": "At 25, 100, 250 and 400 °C, for crossing one copy of that saddle from the site that its barrier counts from, by transition-state theory with no tunnelling or recrossing. The prefactors haven't been checked against measurements, and an error of 0.1 eV in a barrier changes a rate 49-fold at 25 °C and 5.6-fold at 400 °C.", "hopping, in the easiest direction": {"prefactor": "6.2e12, 7.8e12, 1.1e13, 1.4e13 (assumed to be kT/h, so these rates may be tenfold off or more)", "note": "The barrier is under 3 kT from 25 °C in r²SCAN+rVV10, rev-vdW-DF2 and PBEsol. The motion is then no longer by separate hops, and the rate is only a scale.", "r²SCAN+rVV10": "1.8e12, 2.9e12, 5.4e12, 8.1e12", "rev-vdW-DF2": "3.0e12, 4.3e12, 7.2e12, 1.0e13", "PBEsol": "5.1e12, 6.7e12, 9.8e12, 1.3e13", "fastest_over_slowest": "2.9, 2.3, 1.8, 1.6"}, "hopping, in any other direction": {"prefactor": "6.2e12, 7.8e12, 1.1e13, 1.4e13 (assumed to be kT/h, so these rates may be tenfold off or more)", "note": "The barrier is under 3 kT from 25 °C in r²SCAN+rVV10, rev-vdW-DF2 and PBEsol. The motion is then no longer by separate hops, and the rate is only a scale.", "r²SCAN+rVV10": "1.5e12, 2.5e12, 4.8e12, 7.4e12", "rev-vdW-DF2": "2.4e12, 3.7e12, 6.4e12, 9.3e12", "PBEsol": "4.4e12, 5.9e12, 8.9e12, 1.2e13", "fastest_over_slowest": "3, 2.4, 1.9, 1.6"}}, "routes_in_r²SCAN+rVV10": {"barrier for hopping, in the easiest direction": "On the corrected potential the route has 5 moves, of 0.7, 0.9, 1.3, 1.6 and 0.6 Å, and advances by (4.6, -1.6) Å.", "barrier for hopping, in any other direction": "On the corrected potential the route has 5 moves, of 0.7, 1.6, 1.1, 1.4 and 0.6 Å, and advances by (3.7, 3.2) Å."}, "sites_and_saddles_in_r²SCAN+rVV10": {"lowest site": {"nearest_neighbours_A": "1 O at 3.51, 1 O at 3.58, 1 O at 3.62, 1 O at 4.15, 1 O at 4.20, 1 O at 4.43, 1 Si at 4.50, 1 Si at 4.51", "height_over_the_clean_slab's_outermost_atom_A": 2.93, "most_displaced_atom_of_the_slab": "O, by 0.01 Å", "adatom's_Bader_charge_e": 0.05, "adatom's_Hirshfeld_moment_muB": 4.98, "cell's_moment_muB": 5.0, "highest_filled_and_lowest_empty_level_at_the_sampled_k_points_from_the_vacuum_eV": {"r²SCAN+rVV10": [-4.76, -2.84], "HSE06+D3(BJ)": [-4.86, -2.17]}, "atoms_around_the_adatom_A": "Re 0.00 0.00 0.00; O 0.45 -1.88 -2.93; O 1.51 1.20 -3.01; O -1.66 0.59 -3.16; O -0.47 2.90 -2.93; O -2.16 -1.99 -3.01"}, "saddle of the hop in the easiest direction": {"energy_over_the_lowest_site_eV": 0.032, "nearest_neighbours_A": "1 O at 3.76, 1 O at 3.96, 1 O at 4.03, 1 Si at 4.30, 1 Si at 4.32", "height_over_the_clean_slab's_outermost_atom_A": 3.41, "most_displaced_atom_of_the_slab": "O, by 0.02 Å", "adatom's_Bader_charge_e": 0.03, "adatom's_Hirshfeld_moment_muB": 5.0, "cell's_moment_muB": 5.0, "highest_filled_and_lowest_empty_level_at_the_sampled_k_points_from_the_vacuum_eV": {"r²SCAN+rVV10": [-4.88, -2.84], "HSE06+D3(BJ)": [-4.96, -2.22]}, "adatom's_rough_share_of_the_motion_along_the_path": 1.0, "atoms_around_the_adatom_A": "Re 0.00 0.00 0.00; O 0.85 -0.28 -3.65; O -1.64 -1.16 -3.41; O -0.59 1.92 -3.49; Si -0.19 -1.44 -4.05; Si 0.76 1.27 -4.06"}, "saddle of the hop in another direction": {"energy_over_the_lowest_site_eV": 0.037, "nearest_neighbours_A": "1 O at 3.55, 1 O at 4.01, 1 O at 4.14, 1 Si at 4.24, 1 Si at 4.29", "height_over_the_clean_slab's_outermost_atom_A": 3.38, "most_displaced_atom_of_the_slab": "O, by 0.02 Å", "adatom's_Bader_charge_e": 0.03, "adatom's_Hirshfeld_moment_muB": 4.99, "cell's_moment_muB": 5.0, "highest_filled_and_lowest_empty_level_at_the_sampled_k_points_from_the_vacuum_eV": {"r²SCAN+rVV10": [-4.86, -2.84], "HSE06+D3(BJ)": [-4.95, -2.22]}, "adatom's_rough_share_of_the_motion_along_the_path": 1.0, "atoms_around_the_adatom_A": "Re 0.00 0.00 0.00; O -0.51 -0.55 -3.47; O 2.11 -0.44 -3.38; O 0.00 2.03 -3.61; Si -1.03 0.87 -4.01; Si 0.84 -1.20 -4.03"}, "other site 1": {"energy_over_the_lowest_site_eV": 0.007, "nearest_neighbours_A": "1 O at 3.45, 1 O at 3.83, 1 O at 3.86, 1 O at 3.97, 1 O at 4.17, 1 Si at 4.26, 1 Si at 4.31", "height_over_the_clean_slab's_outermost_atom_A": 3.01, "most_displaced_atom_of_the_slab": "O, by 0.02 Å", "adatom's_Bader_charge_e": 0.04, "adatom's_Hirshfeld_moment_muB": 4.98, "cell's_moment_muB": 5.0, "highest_filled_and_lowest_empty_level_at_the_sampled_k_points_from_the_vacuum_eV": {"r²SCAN+rVV10": [-4.8, -2.85]}, "atoms_around_the_adatom_A": "Re 0.00 0.00 0.00; O -1.09 0.27 -3.26; O 2.08 0.89 -3.09; O 1.02 -2.19 -3.01; O 0.10 2.58 -3.02; O -1.59 -2.30 -3.09"}, "other site 2": {"energy_over_the_lowest_site_eV": 0.01, "nearest_neighbours_A": "1 O at 3.38, 1 O at 3.72, 1 O at 4.01, 1 O at 4.17, 1 O at 4.18, 1 Si at 4.31", "height_over_the_clean_slab's_outermost_atom_A": 3.04, "most_displaced_atom_of_the_slab": "O, by 0.01 Å", "adatom's_Bader_charge_e": 0.04, "adatom's_Hirshfeld_moment_muB": 4.98, "cell's_moment_muB": 5.0, "highest_filled_and_lowest_empty_level_at_the_sampled_k_points_from_the_vacuum_eV": {"r²SCAN+rVV10": [-4.78, -2.84]}, "atoms_around_the_adatom_A": "Re 0.00 0.00 0.00; O 0.87 0.94 -3.12; O -0.19 -2.14 -3.04; O -2.30 0.33 -3.26; O -1.11 2.64 -3.04; O 2.29 -1.26 -3.26"}, "other site 3": {"energy_over_the_lowest_site_eV": 0.01, "nearest_neighbours_A": "1 O at 3.24, 1 O at 3.74, 1 O at 3.90, 1 O at 4.13, 1 O at 4.17", "height_over_the_clean_slab's_outermost_atom_A": 2.96, "most_displaced_atom_of_the_slab": "O, by 0.01 Å", "adatom's_Bader_charge_e": 0.04, "adatom's_Hirshfeld_moment_muB": 4.97, "cell's_moment_muB": 5.0, "highest_filled_and_lowest_empty_level_at_the_sampled_k_points_from_the_vacuum_eV": {"r²SCAN+rVV10": [-4.75, -2.84]}, "atoms_around_the_adatom_A": "Re 0.00 0.00 0.00; O 0.19 -1.29 -2.97; O 1.25 1.80 -3.04; O -1.92 1.18 -3.18; O -2.43 -1.39 -3.04; O 2.67 -0.41 -3.18"}}, "clean_surface": {"band_edges_on_a_Γ_centred_3x3_mesh_from_the_vacuum_eV": {"r²SCAN+rVV10": [-8.75, -2.25], "HSE06+D3(BJ)": [-9.68, -1.99]}, "the_same_at_the_k_points_of_the_adatom's_runs,_which_can_miss_the_edges": {"r²SCAN+rVV10": [-8.75, -2.25], "HSE06+D3(BJ)": [-9.68, -1.99]}}, "free_atom": {"moment_muB": {"r²SCAN+rVV10": 5.0, "rev-vdW-DF2": 5.0, "PBEsol": 5.0, "HSE06+D3(BJ)": 5.0}}, "notes_on_the_results": {"doubts": ["The search in r²SCAN+rVV10 ended with a site or path that DFT hadn't converged and that might change a barrier.", "In r²SCAN+rVV10 the routes are those of an earlier round of the search. The last round's corrected potential lost one of them, or put its site or top at a point that DFT hadn't converged, within 0.1 eV."]}, "run_times": ["r²SCAN+rVV10 relaxation of a clean slab (126 atoms): 133 s on 16 vCPUs (AMD EPYC).", "search for sites and paths on the learned potential PET-MAD-S v1.6.0 (127 atoms): 1,353 s on 16 vCPUs (Intel Xeon).", "r²SCAN+rVV10 single points that steer the search in the DFT code, 41 runs (127 atoms): 137 to 1,189 s each on 16 vCPUs (AMD EPYC, AMD EPYC 9755, Intel Xeon, Intel Xeon 6975P-C).", "search for sites and paths on the learned potential PET-OMat-S v1.0.0, corrected to the DFT points so far, 59 runs (127 atoms): 252 to 8,109 s each on 16 vCPUs (AMD EPYC, Intel Xeon).", "r²SCAN+rVV10 points that settle a minimum, and its search for lower states, in the DFT code, 3 runs (127 atoms): 634 to 1,526 s each on 16 vCPUs (AMD EPYC, Intel Xeon).", "r²SCAN+rVV10 points that settle a saddle, and its search for lower states, in the DFT code, 19 runs (127 atoms): 241 to 4,532 s each on 16 vCPUs (AMD EPYC, Intel Xeon).", "r²SCAN+rVV10 points that settle a minimum, and its search for lower states, in the DFT code, 8 runs (127 atoms): 32 to 50 s each on one H100.", "r²SCAN+rVV10 points that settle a saddle, and its search for lower states, in the DFT code, 21 runs (127 atoms): 43 to 276 s each on one H100.", "r²SCAN+rVV10 single points that steer the search in the DFT code, 2 runs (127 atoms): 17 to 24 s each on one H100.", "r²SCAN+rVV10 single point of a clean slab, with the search for lower states, in the DFT code (126 atoms): 94 s on 16 vCPUs (AMD EPYC).", "r²SCAN+rVV10 states of a free atom in the DFT code (1 atoms): 43 s on 8 vCPUs (AMD EPYC).", "r²SCAN+rVV10 single point of a clean slab, for its band edges, in the DFT code (126 atoms): 9 s on one H200.", "r²SCAN+rVV10 single points for the adatom's vibrations in the DFT code, 4 runs (127 atoms): 26 to 28 s each on one H100.", "rev-vdW-DF2 relaxation of a clean slab, 2 runs (126 atoms): 51 to 111 s each on 16 vCPUs (AMD EPYC).", "rev-vdW-DF2 single point of a clean slab, with the search for lower states, in the DFT code (126 atoms): 117 s on 16 vCPUs (AMD EPYC).", "rev-vdW-DF2 states of a free atom in the DFT code (1 atoms): 25 s on 8 vCPUs (AMD EPYC).", "rev-vdW-DF2 points that settle a minimum, and its search for lower states, in the DFT code, 11 runs (127 atoms): 31 to 101 s each on one H100.", "rev-vdW-DF2 points that settle a saddle, and its search for lower states, in the DFT code, 47 runs (127 atoms): 28 to 206 s each on one H100.", "rev-vdW-DF2 single points that steer the search in the DFT code, 29 runs (127 atoms): 12 to 24 s each on one H100.", "PBEsol relaxation of a clean slab, 2 runs (126 atoms): 35 to 86 s each on 16 vCPUs (AMD EPYC).", "PBEsol single point of a clean slab, with the search for lower states, in the DFT code (126 atoms): 106 s on 16 vCPUs (AMD EPYC).", "PBEsol states of a free atom in the DFT code (1 atoms): 14 s on 8 vCPUs (AMD EPYC).", "PBEsol points that settle a minimum, and its search for lower states, in the DFT code, 25 runs (127 atoms): 30 to 114 s each on one H100.", "PBEsol points that settle a saddle, and its search for lower states, in the DFT code, 53 runs (127 atoms): 31 to 318 s each on one H100.", "PBEsol single points that steer the search in the DFT code, 25 runs (127 atoms): 11 to 20 s each on one H100.", "HSE06+D3(BJ) single point of a clean slab, with the search for lower states, in the DFT code (126 atoms): 33 s on one H200.", "HSE06+D3(BJ) states of a free atom in the DFT code (1 atoms): 29 s on 8 vCPUs (AMD EPYC).", "HSE06+D3(BJ) single point of a clean slab, for its band edges, in the DFT code (126 atoms): 13 s on one H100.", "HSE06+D3(BJ) single points, with the search for lower states, in the DFT code, 2 runs (127 atoms): 91 to 93 s each on one H100."]}